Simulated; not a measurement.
{"formula": "BiSbO3", "space_group": "R-3", "property": "refractive index and optical absorption", "method": {"name": "r²SCAN+rVV10 by independent particles, moved to HSE06's gap, without excitons, local fields, phonons or spin–orbit coupling", "program": "dft", "known_error": "In our tests on 54 crystals with direct gaps over 1.2 eV, it missed the refractive index measured below the gap by 3% on average, while Abbe numbers were about a quarter too high, and absorption near the edge was often only half the measured."}, "notes": ["If p, d or f levels of Bi and Sb form a band edge, spin–orbit coupling mixes them, which can brighten a weak or forbidden transition, though not one that parity forbids.", "The onsets share the error of HSE06's gap. In our tests on 56 compounds of Tl, Pb or Bi, HSE06 without spin–orbit coupling missed the measured gap by 0.5 eV on average, and was usually too wide.", "Coordinates of k are in the reciprocal axes of the conventional cell.", "The remaining notes are on the crystal's structure and ground state.", "Without spin–orbit coupling, a wide gap in r²SCAN+rVV10 of an oxide of Bi is typically within about 10% of the measured edge of absorption.", "With spin–orbit coupling a gap in r²SCAN+rVV10 is usually too narrow, so it needn't be nearer the real one than the gap without."], "caution": "Some of these results are doubtful; see the notes after them.", "structure": {"cell": {"a": 6.346, "c": 13.432}, "sites": [["Bi", "6c", 0, 0, 0.1302], ["Sb", "6c", 0, 0, 0.3578], ["O", "18f", 0.0214, 0.2517, 0.7442]], "relaxed_in": "r²SCAN+rVV10", "starting_structure": "a calculated one from the Materials Project"}, "values": {"refractive_index_at_long_wavelengths": 2.43, "electronic_permittivity": 5.89, "refractive_index_at_589_nm": 2.55, "refractive_index_at_589_nm_by_polarisation": {"across c": 2.57, "along c": 2.52}, "birefringence_at_long_wavelengths": 0.026, "birefringence_at_589_nm": 0.045, "abbe_number": 15, "onset_of_direct_absorption_at_1_per_μm_eV": 3.59, "onset_above_band_gap_eV": 0.49, "onset_of_direct_absorption_at_10_per_μm_eV": 3.75, "direct_absorption_at_589_nm_per_μm": 0, "efficiency_of_an_ideal_solar_cell_0.5_μm_thick_by_direct_absorption_percent": 0.8}, "ground_state": {"method": "r²SCAN+rVV10", "program": "dft", "energy_above_hull_meV_per_atom": 137, "magnetic_order": "none"}, "notes_on_the_results": {"notes": ["Every transition is moved up by 0.63 eV, which makes the least direct gap 3.55 eV, as in HSE06. The band gap in HSE06 is 3.10 eV, and without phonons nothing is absorbed between the two.", "The transition across r²SCAN+rVV10's least direct gap, at the zone-boundary point k = (0, 0.5, 1), is forbidden or nearly so: its Kane energy 2|p|²/m is under 0.01 eV. The first transition at that point whose mean Kane energy is 1 eV or more lies 0.77 eV higher.", "The polarisations' onsets lie close together: their spread, from where one reaches 1 per μm to where all do, is 0.02 eV.", "Up to 11 eV, the mean ε₂, smoothed by 0.1 eV, has peaks of 7.9 at 4.6 eV and 8.7 at 7.6 eV.", "Sunlight (AM1.5G) offers 1.3 mA/cm² above the band gap of 3.10 eV, of which a film 500 nm thick on a mirror, with no reflection at its front, absorbs 0.3 by direct transitions. With only the radiative loss of a perfect absorber with that gap, a film's efficiency would be 0.8%. With so indirect a gap a real film also absorbs with a phonon's help, as silicon does, and could be far more efficient.", "Spin–orbit coupling, which is left out, narrows the least direct gap by 0.24 eV, and may move the onsets by as much.", "The remaining notes are on the crystal's structure and ground state.", "Another structure of this formula, one built by analogy with a form of SbAsO₃, in space group Pnnm, lies 47 meV per atom below the crystal."]}, "run_times": {"this_property": ["HSE06 single point with band energies (10 atoms, 4×4×4 k-mesh, bands at 3 k-points): 29 s on 16 vCPUs (Intel Xeon).", "r²SCAN+rVV10 single point with independent-particle optics (10 atoms, 5×5×5 k-mesh, 81 bands, k·p interpolation between the k-points): 44 s on 4 vCPUs (Intel Xeon).", "r²SCAN+rVV10 single point with independent-particle optics (10 atoms, 5×5×5 k-mesh, 1 k-point for the optics, 17 empty bands): 19 s on 4 vCPUs (Intel Xeon).", "Together these used 12 vCPU-minutes."]}}